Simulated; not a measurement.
{"formula": "V3WRu2", "space_group": "P4/mmm", "property": "magnetic ground state among collinear orders", "method": {"name": "r²SCAN", "program": "dft", "known_error": "On metals of V to Ni other than oxides and halides in our tests, it told rightly whether a magnet has a net moment or is an antiferromagnet in 82 of 96, made strong magnets' net moments 14% too large on average, and gave moments to 13 of 22 that have no magnetic order. Its competing phases and elements may have used any of our builds. Put on one zero, their energies agreed within 0.13 meV per atom in nine of ten, but about one magnetic run in fifty ended in another state."}, "notes": ["The moments are spins alone, and a site's is that within a sphere whose radius is about 0.4 of its atom's shortest bond.", "A label such as V1 counts that element's sites, in the structure's order.", "The values with spin–orbit coupling rest on a further run, with no atom moved and the spins started along c. All the others leave it out.", "The polarisation is averaged over about 0.1 eV.", "Moments that are too large can reverse the polarisation's sign, as they do in iron.", "In our tests r²SCAN made most magnetic metals' net moments too large, a few by over half. A weak moment can be several times too large, and even a large one may not be real."], "caution": "Some of these results are doubtful; see the notes after them.", "values": {"magnetic_order": "ferromagnetic", "kind_of_order_is_decided_in_this_method": true, "net_moment_μB_per_formula_unit": 0.67, "magnetisation_T": 0.094, "site_moments_μB": {"V1": 0.68, "V2": 0.09, "W": -0.06, "Ru": -0.1}, "spin_polarisation_at_fermi_level_percent": 54, "with_spin_orbit": {"sizes_of_spin_moments_μB": {"V": {"from": 0.12, "to": 0.76}}, "net_spin_moment_μB_per_formula_unit": 0.81}, "without_it_on_the_same_k_points": {"sizes_of_spin_moments_μB": {"V": {"from": 0.12, "to": 0.75}}, "net_spin_moment_μB_per_formula_unit": 0.8}, "list_of_orders": [{"order": "parallel spins", "energy_meV_per_magnetic_atom": 0}, {"order": "spins opposed in none of the V1–V1 pairs at 3.01 Å, none at 4.26 Å and all at 9.08 Å", "energy_meV_per_magnetic_atom": 9.4}, {"order": "spins opposed in 1/4 of the V1–V1 pairs at 3.01 Å, half at 4.26 Å and all at 9.08 Å (0.5 μB on V)", "energy_meV_per_magnetic_atom": 13.4}, {"order": "spins opposed in half of the V1–V1 pairs at 3.01 Å, all at 4.26 Å and all at 9.08 Å (0.5 μB on V)", "energy_meV_per_magnetic_atom": 18.0}]}, "structure": {"cell": {"a": 3.012, "c": 9.084}, "sites": [["V", "1a", 0, 0, 0], ["V", "2g", 0, 0, 0.3332], ["W", "1d", 0.5, 0.5, 0.5], ["Ru", "2h", 0.5, 0.5, 0.1647]], "relaxed_in": "r²SCAN", "starting_structure": "a calculated one from the Alexandria database"}, "ground_state": {"method": "r²SCAN", "program": "dft", "energy_above_hull_meV_per_atom": 29}, "notes_on_the_results": {"notes": ["By their coarse meshes of k-points, the list's energies can be several meV off.", "This is the lowest state found from 13 collinear starts. The list's distances and energies, per magnetic atom, are from rougher runs with fewer k-points, on the structure relaxed from parallel spins. With the full k-points, and relaxed only where that promised a gain, the best other state lies 5.8 meV per magnetic atom higher. The list leaves out further states, from +23 up. The atoms that count as magnetic here are 1/3 of the V."]}}